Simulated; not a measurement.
{"formula": "RhAgZn4", "space_group": "C2/m", "property": "relaxed structure and formation energy", "method": {"name": "r²SCAN", "program": "dft", "known_error": "On alloys and other crystals with few anions or none in our tests, it missed measured formation enthalpies by 0.05 eV per atom and volumes by 1.5% on average. Its competing phases and elements may have used any of our builds. Put on one zero, their energies agreed within 0.13 meV per atom in nine of ten, but about one magnetic run in fifty ended in another state."}, "notes": ["A learned potential took the relaxation's first steps, and DFT finished it. No distortion of lower symmetry was looked for, except any that an order of spins or orbitals brings, so the crystal may be unstable against one.", "The hull is built from a list of measured and predicted phases of these elements, in the same method. Most of those were relaxed by a learned potential and then loosely by DFT, which in a few left the potential's cell as it was.", "In our tests the cohesive energies of 22 transition metals missed by 0.4 eV per atom on average, and a compound carries its elements' errors in proportion.", "The states at the Fermi level are averaged over about 0.1 eV.", "A label such as Zn1 counts that element's sites, in the structure's order.", "The formation energy is relative to fcc Rh, fcc Ag and hcp Zn.", "Our list of phases has no other structure of this formula, so none was compared."], "structure": {"cell": {"a": 9.327, "b": 2.92, "c": 6.735, "beta": 111.1}, "sites": [["Rh", "2a", 0, 0, 0], ["Ag", "2c", 0, 0, 0.5], ["Zn", "4i", 0.3316, 0, 0.6811], ["Zn", "4i", 0.3352, 0, 0.1542]], "relaxed_in": "r²SCAN", "before_relaxation": {"source": "a calculated one from the Alexandria database", "space_group": "C2/m", "cell": {"a": 9.599, "b": 2.986, "c": 6.641, "beta": 110.32}, "sites": [["Rh", "2a", 0, 0, 0], ["Ag", "2c", 0, 0, 0.5], ["Zn", "4i", 0.3314, 0, 0.6809], ["Zn", "4i", 0.3369, 0, 0.1541]]}}, "values": {"formation_energy_eV_per_atom": -0.193, "energy_above_hull_meV_per_atom": 82, "cohesive_energy_eV_per_atom": 2.56, "band_gap_eV": 0.0, "states_at_fermi_level_per_eV_per_atom": 0.29, "unenhanced_sommerfeld_coefficient_mJ_per_K2_per_mol_of_atoms": 0.67, "density_g_per_cm3": 9.17, "volume_Å3_per_atom": 14.26, "magnetic_order": "none", "dimensions_of_bonding": 3, "is_polar": false, "nearest_neighbours_Å": {"Zn–Zn": 2.57, "Rh–Zn": 2.59, "Ag–Zn": 2.71}, "neighbours": {"Rh": "10 Zn (4 at 2.59, 4 at 2.60 and 2 at 2.92 Å) and 2 Rh at 2.92 Å [distorted cuboctahedron]", "Ag": "10 Zn (4 at 2.71, 4 at 2.73 and 2 at 2.89 Å) and 2 Ag at 2.92 Å [cuboctahedron]", "Zn1": "2 Rh at 2.60 Å, 7 Zn at 2.65 to 2.92 Å and 3 Ag (2 at 2.73 and 1 at 2.89 Å)", "Zn2": "7 Zn at 2.57 to 2.92 Å, 3 Rh (2 at 2.59 and 1 at 2.92 Å) and 2 Ag at 2.71 Å"}, "shortest_distances_of_other_pairs_Å": {"Rh–Ag": 3.37}, "lowest_mixture_of_other_formulas": [{"formula": "RhZn3", "space_group": "I4/mmm", "share_of_atoms": 0.533, "formation_energy_eV_per_atom": -0.386, "structure_is_from": "Alexandria"}, {"formula": "Ag2Zn", "space_group": "P-62m", "share_of_atoms": 0.25, "formation_energy_eV_per_atom": -0.038, "structure_is_from": "Alexandria"}, {"formula": "Rh2Zn11", "space_group": "I-43m", "share_of_atoms": 0.217, "formation_energy_eV_per_atom": -0.275, "structure_is_from": "the Materials Project"}], "energy_above_that_mixture_meV_per_atom": 82}, "notes_on_the_results": {"notes": ["No lower state came from starting with parallel or opposed spins."]}, "run_times": {"relaxation_and_ground_state": ["The learned potential PET-MAD, first guess at the structure, which DFT may not use (6 atoms): 11 s on 4 vCPUs (Intel Xeon).", "r²SCAN single point, 7 runs (6 atoms): from 13 s (480 k-points, light settings) to 40 s (1,152 k-points) on 4 vCPUs, summing to 2.4 min.", "r²SCAN single point, 4 runs (12 atoms, spin-polarised, light settings): from 9 s (200 k-points) to 17 s (240 k-points) on 16 vCPUs (AMD EPYC), summing to 46 s.", "r²SCAN relaxation, 2 runs (6 atoms): 9 s (480 k-points, 7 steps) and 17 s (1,152 k-points, 6 steps) on 16 vCPUs (Intel Xeon).", "r²SCAN single point with band energies (6 atoms, 588 k-points, bands at 741 k-points): 14 s on 16 vCPUs (Intel Xeon).", "Together these used 33 vCPU-minutes."]}}